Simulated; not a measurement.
{"formula": "AgBi2S4", "space_group": "Fd-3m", "property": "electric field gradients and quadrupole couplings", "method": {"name": "r²SCAN+rVV10", "program": "dft", "known_error": "In our tests on 74 crystals, 83 quadrupole couplings of various elements lay typically 10% from the measured ones, and within 25% four times in five, though small ones can be far off."}, "notes": ["The gradients are for atoms at rest. Vzz is the tensor's principal value of largest size. A coupling is the size of eQVzz/h, for the isotope's tabulated quadrupole moment Q (Stone, IAEA, INDC(NDS)-0833, 2021, and for Bi arXiv:2503.19488). The gradients are calculated with harder PAW data than usual, which can change the gradients at elements other than Bi by about a tenth.", "Spin–orbit coupling is left out, which can move the gradients at and beside Bi. In our tests it moved some heavy elements' by next to nothing, and Bi's in Bi₂Se₃ by over half."], "caution": "Some of these results are doubtful; see the notes after them.", "structure": {"origin_choice": 2, "cell": {"a": 11.255}, "sites": [["Ag", "8a", 0.125, 0.125, 0.125], ["Bi", "16d", 0.5, 0.5, 0.5], ["S", "32e", 0.252, 0.252, 0.252]], "relaxed_in": "r²SCAN+rVV10", "starting_structure": "a calculated one from the Alexandria database"}, "values": {"sites": {"Ag": {"Vzz_1e21_V_per_m2": 0.0}, "Bi": {"Vzz_1e21_V_per_m2": -5.87, "asymmetry": 0.0, "Vzz_axis": "along ⟨111⟩", "isotope": "209Bi", "quadrupole_coupling_size_MHz": 59.9, "highest_NQR_line_MHz": 9.99}, "S": {"Vzz_1e21_V_per_m2": 3.81, "asymmetry": 0.0, "isotope": "33S", "quadrupole_coupling_size_MHz": 6.39, "highest_NQR_line_MHz": 3.2}}}, "ground_state": {"method": "r²SCAN+rVV10", "program": "dft", "energy_above_hull_meV_per_atom": 101, "magnetic_order": "none"}, "notes_on_the_results": {"notes": ["Among the atoms of Bi, Vzz lies along 4 different directions.", "By Löwdin's projections, Bi's p orbital along the axis of Vzz holds 0.75 electrons, and the two across it 0.72 each on average. These counts move charge from anions to cations, so they compare only between sites with like neighbours, and to about 0.03 electron. In our tests an imbalance of under 0.2 electron followed the gradient poorly.", "At S, a coarser mesh of k-points may change the gradient by up to a quarter, or by 0.04 × 10²¹ V/m² where it is small."]}, "run_times": {"this_property": ["r²SCAN+rVV10 single point with electric field gradients (14 atoms, 8×8×8 k-mesh, 800 eV cutoff): 24 s on 16 vCPUs (Intel Xeon).", "r²SCAN+rVV10 single point with electric field gradients (14 atoms, 7×7×7 k-mesh, 800 eV cutoff): 37 s on 4 vCPUs (AMD EPYC).", "r²SCAN+rVV10 single point (14 atoms, 7×7×7 k-mesh): 22 s on 4 vCPUs (AMD EPYC).", "Together these used 10 vCPU-minutes."]}}